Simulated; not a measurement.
{"formula": "Ag3CuS2", "space_group": "P1", "property": "band gap under pressure", "method": {"name": "r²SCAN, from cells of slightly less and more volume with the shape and atoms relaxed, at 0 K", "program": "dft", "known_error": "In our tests of r²SCAN on nine mostly stiff crystals without moments, the gap's dE/d ln V was on average 1.0 eV from the measured one and its dE/dP 7 meV per GPa, though a soft crystal's error per GPa can be many times that."}, "notes": ["The remaining notes are on the crystal's structure and ground state.", "r²SCAN puts Cu's and Ag's filled d levels too high, so such a compound's gap is typically 0.6 to 1.1 eV too narrow, and can close."], "caution": "Some of these results are doubtful; see the notes after them.", "values": {"gap_slope_with_pressure_meV_per_GPa": -31.6, "gap_slope_with_log_volume_eV": 0.65, "least_direct_gap_slope_with_log_volume_eV": null, "hydrostatic_bulk_modulus_GPa": 20.6}, "structure": {"cell": {"a": 4.632, "b": 4.534, "c": 6.257, "alpha": 82.75, "beta": 88.94, "gamma": 74.17}, "sites": [["Ag", "1a", 0, 0, 0], ["Ag", "1a", 0.2125, 0.4953, 0.3702], ["Ag", "1a", 0.6902, 0.9573, 0.601], ["Cu", "1a", 0.5196, 0.5183, 0.9862], ["S", "1a", 0.2636, 0.753, 0.7049], ["S", "1a", 0.7805, 0.3172, 0.2732]], "relaxed_in": "r²SCAN", "starting_structure": "a calculated one from the Alexandria database"}, "ground_state": {"method": "r²SCAN", "program": "dft", "energy_above_hull_meV_per_atom": 32, "band_gap_eV": 0.82, "magnetic_order": "none"}, "notes_on_the_results": {"notes": ["With 2% less and more volume (steps of 0.02 in ln V), and the shape and atoms relaxed, the pressure changes by +0.41 and −0.41 GPa, which is a bulk modulus of 20.6 GPa. Each 1% of volume changes a by −0.15%, b by 1.53% and c by −0.29%, and the angles too.", "The r²SCAN gap changes by −16 meV when squeezed and by +10 meV when stretched, so dE/d ln V is 0.65 eV and dE/dP is −31.6 meV per GPa. The two sides differ, so that slope is rough.", "The least direct gap changes by −29 meV when squeezed and by +13 meV when stretched. Those make no single slope. The squeezed side alone gives a dE/d ln V of 1.44 eV and the stretched side 0.63, and neither counts as a result.", "A slope of under 1 eV in the volume is within the method's error, so even its sign is unsure.", "The remaining notes are on the crystal's structure and ground state.", "Another structure of this formula, one from the Materials Project in space group I4_1/a, lies 20 meV per atom below the crystal."]}, "run_times": {"this_property": ["r²SCAN relaxation in a fixed cell, 11 runs (6 atoms, 320 k-points): from 11 s (1 step) to 46 s (4 steps) on 16 vCPUs (Intel Xeon), summing to 5.5 min.", "r²SCAN single point with band energies, 3 runs (6 atoms, 196 k-points): from 45 s to 47 s (both of those: bands at 131 k-points) on 4 vCPUs (Intel Xeon), summing to 2.3 min.", "Together these used 96 vCPU-minutes."]}}